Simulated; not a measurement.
{"formula": "CsNaGa2H8", "space_group": "R-3", "property": "phonon spectrum", "method": {"name": "harmonic phonons by finite displacements in r²SCAN", "program": "The DFT code for the forces and phonopy 4.13 for the interpolation, with our own scripts for the force constants and sums", "known_error": "In our tests of r²SCAN on insulators without moments, the highest optical frequency at Γ, without any longitudinal shift, was typically 1.3% from the measured one (91 crystals) and the entropy at 298 K 1.2% (62), with nine in ten within about 6 and 4%, but one soft polar mode was 30% too low."}, "notes": ["The force constants are from frozen waves at 4 distinct wavevectors, on a superlattice that is at least 10 Å across.", "The LO–TO splitting is from Born charges and ε∞ found by perturbation theory with r²SCAN.", "The optical frequencies at Γ are without the shift of the longitudinal modes.", "The sums over the modes are given whether or not the crystal survives to each temperature, and leave out anharmonicity and thermal expansion.", "An instability between the calculated wavevectors could be missed, as could a weak one to a uniform strain.", "The Debye temperature is that of a Debye spectrum with the same mean frequency, and can lie far from the usual one, which rests on the sound waves.", "The dispersion's lines are in the reciprocal axes of the conventional cell, and run from Γ up to the wave that doubles the primitive cell. A point with * is interpolated, which is least sure for the lowest branches, and can make a real mode imaginary. At ζ = 0 the longitudinal modes have their shift for that direction.", "Wavevectors q are in the reciprocal axes of the conventional cell.", "The remaining notes are on the crystal's structure and ground state.", "The gap in r²SCAN is typically 20 to 30% too narrow, by our tests."], "structure": {"cell": {"a": 5.307, "c": 24.59}, "sites": [["Cs", "3a", 0, 0, 0], ["Na", "3b", 0, 0, 0.5], ["Ga", "6c", 0, 0, 0.2417], ["H", "6c", 0, 0, 0.3066], ["H", "18f", 0.0114, 0.2898, 0.2224]], "relaxed_in": "r²SCAN", "starting_structure": "a calculated one, made by putting other elements into a structure from the Materials Project or the Crystallography Open Database and relaxing it with the learned potential PET-OMat"}, "values": {"has_imaginary_modes": false, "highest_frequency_cm-1": 1875, "optical_frequencies_at_gamma_cm-1": [62, 62, 64, 68, 68, 83, 116, 116, 135, 278, 278, 310, 310, 337, 355, 706, 731, 731, 744, 744, 788, 834, 834, 841, 841, 1770, 1803, 1823, 1823, 1825, 1825, 1871, 1873], "highest_longitudinal_frequency_at_gamma_cm-1": 1875, "frequencies_at_zone_boundary_cm-1": {"q = (0, 1/2, 1)": [30, 36, 47, 58, 69, 74, 75, 83, 84, 109, 119, 124, 286, 291, 296, 320, 326, 327, 718, 734, 742, 754, 780, 799, 837, 841, 844, 849, 1773, 1777, 1828, 1835, 1848, 1870, 1872, 1873], "q = (0, 0, 3/2)": [31, 31, 44, 44, 46, 46, 76, 76, 91, 117, 117, 151, 291, 291, 297, 297, 342, 351, 737, 737, 738, 738, 788, 791, 838, 838, 838, 838, 1803, 1811, 1823, 1823, 1825, 1825, 1874, 1874], "q = (1/2, 0, 1/2)": [36, 39, 49, 58, 68, 74, 80, 80, 89, 104, 119, 123, 289, 295, 297, 319, 324, 329, 726, 738, 744, 752, 786, 787, 835, 839, 842, 854, 1775, 1778, 1827, 1835, 1850, 1868, 1872, 1873]}, "dispersion_cm-1": {"(ζ, 0, 0)": {"ζ = 0": [0, 0, 0, 62, 64, 68, 68, 68, 83, 116, 135, 139, 278, 278, 310, 310, 337, 355, 706, 731, 744, 744, 788, 796, 834, 841, 841, 852, 1770, 1803, 1823, 1823, 1825, 1870, 1871, 1873], "ζ = 3/4*": [24, 26, 38, 62, 65, 67, 73, 79, 85, 118, 124, 129, 289, 295, 301, 314, 321, 341, 718, 740, 744, 750, 781, 787, 837, 839, 842, 853, 1775, 1790, 1824, 1829, 1839, 1865, 1871, 1874], "ζ = 3/2": [30, 36, 47, 58, 69, 74, 75, 83, 84, 109, 119, 124, 286, 291, 296, 320, 326, 327, 718, 734, 742, 754, 780, 799, 837, 841, 844, 849, 1773, 1777, 1828, 1835, 1848, 1870, 1872, 1873]}, "(ζ, ζ, 0)": {"ζ = 0": [0, 0, 0, 62, 64, 68, 68, 68, 83, 116, 135, 139, 278, 278, 310, 310, 337, 355, 706, 731, 744, 744, 788, 796, 834, 841, 841, 852, 1770, 1803, 1823, 1823, 1825, 1870, 1871, 1873], "ζ = 1/3*": [35, 45, 46, 65, 66, 74, 76, 79, 86, 110, 111, 122, 287, 294, 305, 311, 318, 332, 727, 728, 761, 764, 773, 780, 834, 836, 846, 855, 1775, 1775, 1836, 1837, 1845, 1868, 1873, 1873], "ζ = 1/2": [30, 36, 47, 58, 69, 74, 75, 83, 84, 109, 119, 124, 286, 291, 296, 320, 326, 327, 718, 734, 742, 754, 780, 799, 837, 841, 844, 849, 1773, 1777, 1828, 1835, 1848, 1870, 1872, 1873]}, "(0, 0, ζ)": {"ζ = 0": [0, 0, 0, 62, 62, 68, 68, 77, 83, 116, 116, 151, 278, 278, 310, 310, 337, 355, 731, 731, 744, 744, 788, 791, 834, 834, 841, 841, 1803, 1811, 1823, 1823, 1825, 1825, 1873, 1875], "ζ = 3/4*": [19, 19, 24, 54, 54, 65, 74, 74, 89, 117, 117, 151, 282, 282, 305, 305, 339, 353, 733, 733, 742, 742, 788, 791, 836, 836, 841, 841, 1803, 1811, 1823, 1823, 1825, 1825, 1873, 1874], "ζ = 3/2": [31, 31, 44, 44, 46, 46, 76, 76, 91, 117, 117, 151, 291, 291, 297, 297, 342, 351, 737, 737, 738, 738, 788, 791, 838, 838, 838, 838, 1803, 1811, 1823, 1823, 1825, 1825, 1874, 1874]}}, "density_of_states": {"bin_width_cm-1": 100, "percent_of_modes": [25, 8, 6, 10, 0, 0, 0, 17, 11, 0, 0, 0, 0, 0, 0, 0, 0, 5, 17]}, "mean_frequency_cm-1": 703, "mean_frequency_by_element_cm-1": {"Cs": 51, "Na": 123, "Ga": 117, "H": 1004}, "debye_temperature_of_the_mean_frequency_K": 1350, "widest_gap_cm-1": 913, "branch_groups": [{"branches": 9, "range_cm-1": [0, 91], "kinetic_energy_percent": {"Ga": 58, "Cs": 33}}, {"branches": 3, "range_cm-1": [104, 151], "kinetic_energy_percent": {"Na": 78, "Ga": 14}}, {"branches": 6, "range_cm-1": [278, 355], "kinetic_energy_percent": {"H": 96}}, {"branches": 6, "range_cm-1": [706, 799], "kinetic_energy_percent": {"H": 97}}, {"branches": 4, "range_cm-1": [834, 856], "kinetic_energy_percent": {"H": 99}}, {"branches": 2, "range_cm-1": [1769, 1811], "kinetic_energy_percent": {"H": 99}}, {"branches": 6, "range_cm-1": [1822, 1875], "kinetic_energy_percent": {"H": 99}}], "zero_point_energy_meV_per_atom": 130.8, "vibrational_free_energy_meV_per_atom": {"50 K": 130, "100 K": 126, "200 K": 113, "298 K": 94, "600 K": 8, "1000 K": -150}, "vibrational_entropy_J_per_K_mol_atoms": {"50 K": 4.3, "100 K": 9.2, "200 K": 16.1, "298 K": 21.3, "600 K": 32.7, "1000 K": 43.2}, "isochoric_heat_capacity_J_per_K_mol_atoms": {"50 K": 5.7, "100 K": 8.5, "200 K": 11.7, "298 K": 14.1, "600 K": 18.8, "1000 K": 21.8}, "isochoric_specific_heat_at_298_K_J_per_g_K": 0.557, "mean_on_site_force_constant_N_per_m": {"Cs": 26, "Na": 26, "Ga": 280, "H": 83}, "rms_displacement_along_one_axis_at_298_K_Å": {"Cs": 0.191, "Na": 0.203, "Ga": 0.185, "H": 0.269}, "rms_displacement_along_one_axis_at_0_K_Å": {"Cs": 0.055, "Na": 0.084, "Ga": 0.061, "H": 0.172}, "rms_displacement_by_axis_at_298_K_Å": {"Cs": {"c": 0.206, "perpendicular to c": 0.183}, "Na": {"c": 0.194, "perpendicular to c": 0.208}, "Ga": {"c": 0.192, "perpendicular to c": 0.182}, "H": {"c": 0.275, "perpendicular to c": 0.266}}}, "ground_state": {"method": "r²SCAN", "program": "dft", "energy_above_hull_meV_per_atom": 5, "magnetic_order": "none"}, "notes_on_the_results": {"notes": ["The zone's boundary is listed only where a wave doubles the cell. The softest mode there has 67% of its kinetic energy on Cs and 29% on Ga. Cs moves furthest."]}, "run_times": {"this_property": ["r²SCAN single point, 15 runs (12 atoms, 128 k-points): 10 to 28 s each on 4 vCPUs (Intel Xeon), summing to 5.8 min.", "r²SCAN single point, 45 runs (24 atoms, 64 k-points): 5 to 28 s each on 16 vCPUs, summing to 11 min.", "r²SCAN DFPT permittivity and Born charges with their ground state (12 atoms, 49 k-points, further k-points of its own for the field's response): 9 s on 4 vCPUs (AMD EPYC 9R45).", "phonopy, phonon spectrum and thermal properties from given force constants (12 atoms): 5 s on 4 vCPUs (AMD EPYC).", "phonopy, phonon density of states from given force constants (12 atoms): 4 s on 4 vCPUs (AMD EPYC).", "phonopy, phonon dispersion from given force constants (12 atoms): 2 s on 4 vCPUs (AMD EPYC).", "Together these used 3.3 vCPU-hours."]}}